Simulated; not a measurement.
{"formula": "HfS2", "space_group": "P6_3/mmc", "property": "point defect", "of": {"defect": "P on S's site"}, "method": {"name": "HSE06 supercell at one k-point, with the atoms held where r²SCAN+rVV10 left them after a search in PBEsol, and corrected for its size", "program": "VASP 6.6.1, with our DFT code for the band gap and the permittivities, and pydefect 0.10.1 for the correction", "known_error": "Only two deep acceptors' levels were checked, which were 0.06 and 0.13 eV deeper than measured."}, "notes": ["Charges from +3 to −1 were calculated, in a supercell of 54 atoms whose images lie 10.9 Å apart. There, at one mean-value k-point, away from Γ, VASP relaxed 16 defect structures with PBEsol, and then, with r²SCAN+rVV10, the best at each charge that the defect held. A relaxation stops, often at its first step in the second functional, once it is predicted to gain under 4 meV more in the first or 8 meV in the second, and that gain is counted. One that runs out of steps may have up to 50 meV left. The size correction (after Kumagai and Oba) uses a static permittivity of 4 to 32 by axis.", "Each charge's spin was chosen at a k-point that splits degenerate levels, and in PBEsol unless another came close there, so a higher one may be the true one. Only the nearest neighbours are listed, so longer bonds may be left out.", "The remaining notes are on the crystal's structure and ground state.", "The gap in r²SCAN+rVV10 is typically 20 to 30% too narrow, by our tests."], "caution": "Some of these results are doubtful; see the notes after them.", "structure": {"cell": {"a": 3.63, "c": 12.9}, "sites": [["Hf", "2a", 0, 0, 0], ["S", "4f", "1/3", "2/3", 0.1114]], "relaxed_in": "r²SCAN+rVV10", "starting_structure": "a calculated one from the Alexandria database"}, "values": {"host_band_gap_eV": 1.88, "stable_charges": null, "transition_levels": [{"charges": "+3/-1", "above_valence_band_eV": null, "below_conduction_band_eV": null}]}, "ground_state": {"method": "r²SCAN+rVV10", "program": "our DFT code", "energy_above_hull_meV_per_atom": 26, "magnetic_order": "none"}, "notes_on_the_results": {"notes": ["VASP then ran HSE06 on six of the defect's structures and on the perfect cell, with the atoms held. Those are the states that were stable in r²SCAN or might become so, and the hybrid hasn't tested any other charge. The valence-band top is the perfect cell's highest level, moved by r²SCAN's step from its k-point to the true top, and the gap of 1.9 eV is HSE06's by our DFT code. These values leave out spin–orbit coupling, which narrows the ground state's gap by 0.03 eV.", "The study in r²SCAN has these doubts. The closed shell at a charge of +1 came out unstable beside a stable open one, from whose structure it wasn't started. So a lower form or spin of it may have been missed, and its energy and levels aren't settled. That charge may be the lowest in mid-gap, so the energy there isn't settled. The hybrid ran only on its structures, so a level beside a charge of +1 isn't settled here either.", "As the Fermi level rises through the gap, the defect's charge seems to go from +3 to −1. (+3/−1) isn't settled, and came out 0.77 eV above the valence-band top and 1.10 eV below the conduction-band bottom. It takes more than one electron at once (negative U), and there the charge +2 lies 0.10 eV higher, +1 lies 0.11 eV higher and 0 lies 0.01 eV higher.", "Counting from the valence-band top, the study from r²SCAN+rVV10's energies, in the same gap, has (+3/0) at 0.74 eV; (0/−1) at 0.75 eV. Not all of that study's levels are settled.", "At a charge of −1, it has 3 Hf at 2.51 Å, where S had 3 Hf at 2.54 Å. At a charge of +3, with two unpaired electrons and 59% of the atoms' spin on one P, it has 1 S at 2.03 Å, where S had 3 Hf at 2.54 Å (of which 3 Hf are now 3.21 to 3.28 Å away), and lies 0.9 Å off the site.", "In r²SCAN another spin lay about as low at a charge of +3. The hybrid wasn't run with that spin, so such a charge may be more stable than it seems here.", "The remaining notes are on the crystal's structure and ground state.", "The crystal lies 26 meV per atom above another structure of this formula, in space group P-3m1."]}, "run_times": {"this_property": ["Our DFT code, r²SCAN single point, 2 runs (6 atoms): 3 s (98 k-points) and 3 s (300 k-points) on 4 vCPUs (AMD EPYC).", "Our DFT code, r²SCAN single point with band energies, 3 runs (6 atoms): from 4 s (98 k-points, bands at 35 k-points) to 8 s (192 k-points, bands at 4 k-points) on 4 vCPUs (AMD EPYC), summing to 17 s.", "Our DFT code, HSE06 single point with band energies (6 atoms, 192 k-points, bands at 1 k-point): 39 s on 16 vCPUs (AMD EPYC).", "Our DFT code, r²SCAN DFPT Γ-point phonons, permittivity and Born charges with their ground state (6 atoms, 192 k-points, 576-point k-mesh for the density and further k-points of its own for the field's response): 39 s on 16 vCPUs (AMD EPYC).", "pydefect, finite-size charge corrections, 29 runs: 2 to 4 s each on 4 vCPUs, summing to 70 s.", "Its runs, timed or not, include those on the perfect crystal, and the semilocal search for the defect's structures."]}}